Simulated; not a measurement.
{"formula": "Au4GaAl", "space_group": "P2_1/c", "property": "relaxed structure and formation energy", "method": {"name": "r²SCAN", "program": "dft", "known_error": "On alloys and other crystals with few anions or none in our tests, it missed measured formation enthalpies by 0.05 eV per atom and volumes by 1.5% on average. Its competing phases and elements may have used any of our builds. Put on one zero, their energies agreed within 0.13 meV per atom in nine of ten, but about one magnetic run in fifty ended in another state."}, "notes": ["A learned potential took the relaxation's first steps, and DFT finished it. No distortion of lower symmetry was looked for, except any that an order of spins or orbitals brings, so the crystal may be unstable against one.", "The values with spin–orbit coupling rest on a further run, with no atom moved. All the others leave it out.", "The hull is built from a list of measured and predicted phases of these elements, in the same method. Most of those were relaxed by a learned potential and then loosely by DFT, which in a few left the potential's cell as it was.", "In our tests the cohesive energies of 22 transition metals missed by 0.4 eV per atom on average, and a compound carries its elements' errors in proportion.", "The states at the Fermi level are averaged over about 0.1 eV.", "A label such as Au1 counts that element's sites, in the structure's order.", "The formation energy is relative to fcc Au, α-Ga and fcc Al.", "Our list of phases has no other structure of this formula, so none was compared."], "structure": {"cell": {"a": 6.232, "b": 7.36, "c": 4.822, "beta": 107.69}, "sites": [["Au", "4e", 0.1576, 0.1539, 0.621], ["Au", "4e", 0.3523, 0.6547, 0.9105], ["Ga", "2a", 0, 0, 0], ["Al", "2b", 0.5, 0, 0]], "relaxed_in": "r²SCAN", "before_relaxation": {"source": "a calculated one from the Alexandria database", "space_group": "P2_1/c", "cell": {"a": 6.286, "b": 7.374, "c": 4.923, "beta": 108.38}, "sites": [["Au", "4e", 0.1606, 0.1548, 0.6131], ["Au", "4e", 0.3499, 0.6573, 0.9083], ["Ga", "2a", 0, 0, 0], ["Al", "2b", 0.5, 0, 0]]}}, "values": {"formation_energy_eV_per_atom": -0.179, "energy_above_hull_meV_per_atom": 65, "cohesive_energy_eV_per_atom": 3.53, "band_gap_eV": 0.0, "states_at_fermi_level_per_eV_per_atom": 0.29, "unenhanced_sommerfeld_coefficient_mJ_per_K2_per_mol_of_atoms": 0.68, "density_g_per_cm3": 13.94, "volume_Å3_per_atom": 17.56, "magnetic_order": "none", "formation_energy_with_spin_orbit_eV_per_atom": -0.187, "band_gap_with_spin_orbit_eV": 0.0, "states_at_fermi_level_with_spin_orbit_per_eV_per_atom": 0.3, "dimensions_of_bonding": 3, "is_polar": false, "nearest_neighbours_Å": {"Au–Ga": 2.58, "Au–Al": 2.61}, "neighbours": {"Au1": "3 Ga (1 at 2.58, 1 at 2.73 and 1 at 3.07 Å), 1 Al at 2.61 Å and 6 Au at 2.80 to 3.13 Å", "Au2": "3 Al (1 at 2.68, 1 at 2.69 and 1 at 2.94 Å), 1 Ga at 2.72 Å and 6 Au at 2.79 to 3.13 Å", "Ga": "8 Au (6 at 2.58 to 2.73 and 2 at 3.07 Å) and 2 Al at 3.12 Å", "Al": "8 Au at 2.61 to 2.94 Å and 2 Ga at 3.12 Å"}, "lowest_mixture_of_other_formulas": [{"formula": "Au8Al3", "space_group": "R-3c", "share_of_atoms": 0.5, "formation_energy_eV_per_atom": -0.274, "structure_is_from": "the Materials Project"}, {"formula": "Au3Ga2", "space_group": "Pnma", "share_of_atoms": 0.417, "formation_energy_eV_per_atom": -0.187, "structure_is_from": "Alexandria"}, {"formula": "Au7Al4", "space_group": "P2_1/m", "share_of_atoms": 0.083, "formation_energy_eV_per_atom": -0.349, "structure_is_from": "our own calculations"}], "energy_above_that_mixture_meV_per_atom": 65}, "notes_on_the_results": {"notes": ["No lower state came from starting with parallel spins."]}, "run_times": {"relaxation_and_ground_state": ["The learned potential PET-MAD, first guess at the structure, which DFT may not use (12 atoms): 13 s on 4 vCPUs (AMD EPYC).", "r²SCAN single point, 2 runs (12 atoms): 25 s (144 k-points, light settings) and 31 s (48 k-points, spin-polarised) on 4 vCPUs (Intel Xeon).", "r²SCAN single point, 3 runs (12 atoms): from 12 s to 19 s (both of those: 144 k-points, spin-polarised, light settings) on 16 vCPUs (Intel Xeon), summing to 47 s.", "r²SCAN relaxation, 2 runs (12 atoms): 30 s (180 k-points, 9 steps) and 34 s (440 k-points, 6 steps) on 16 vCPUs (Intel Xeon).", "r²SCAN single point with band energies (12 atoms, 210 k-points, bands at 309 k-points): 26 s on 16 vCPUs (Intel Xeon).", "r²SCAN single point with density of states (12 atoms, 108 k-points, 864-point k-mesh for the density of states): 18 s on 16 vCPUs (Intel Xeon).", "r²SCAN+SOC single point with density of states (12 atoms, 108 k-points, 864-point k-mesh for the density of states): 69 s on 16 vCPUs (Intel Xeon).", "Together these used 64 vCPU-minutes."]}}